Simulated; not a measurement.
{"formula": "KAgBaCl4", "space_group": "P2_1/m", "property": "effective masses", "method": {"name": "r²SCAN+rVV10 without spin–orbit coupling or phonons, as the bare bands' conductivity masses, averaged over each edge's carriers at 300 K", "program": "The DFT code and BoltzTraP2 26.3.1", "known_error": "In our tests against HSE06 with spin–orbit coupling, r²SCAN's mean masses were 8% off for the electrons of 12 semiconductors and 13% off for the holes of nine, which were mostly too light."}, "notes": ["A carrier's mass is the harmonic mean over directions.", "The distance to the next band is the least at one k-point, among the states within 0.1 eV of the edge.", "Coordinates of k are in the reciprocal axes of the conventional cell.", "The remaining notes are on the crystal's structure and ground state.", "r²SCAN+rVV10 puts Cu's and Ag's filled d levels too high, so such a compound's gap is typically 1 to 2 eV too narrow, and can close."], "values": {"electron_mass_mₑ": 0.5, "electron_masses_by_direction_mₑ": {"at 14° from c": 0.47, "along b": 0.48, "at 14° from the normal to the bc plane": 0.57}, "electron_density_of_states_mass_mₑ": 0.49, "effective_density_of_conduction_states_at_300_K_per_cm3": 8.7e+18, "conduction_bottom_at": "Γ", "distance_to_the_next_conduction_band_eV": 1.16, "hole_mass_mₑ": 2.3, "hole_masses_by_direction_mₑ": {"along b": 0.8, "at 18° from [101]": 24, "at 7° from [10−1]": 38}, "hole_density_of_states_mass_mₑ": 6.5, "effective_density_of_valence_states_at_300_K_per_cm3": 4.1e+20, "valence_top_at": "near k = (0.33, 0, 0.33)", "distance_to_the_next_valence_band_eV": 0.0}, "structure": {"cell": {"a": 7.23, "b": 6.813, "c": 8.618, "beta": 108.64}, "sites": [["K", "2e", 0.2396, 0.25, 0.0587], ["Ag", "2e", 0.7528, 0.25, 0.7054], ["Ba", "2e", 0.2385, 0.25, 0.5619], ["Cl", "2e", 0.5598, 0.25, 0.8939], ["Cl", "2e", 0.5632, 0.25, 0.3973], ["Cl", "4f", 0.0195, 0.5109, 0.7414]], "relaxed_in": "r²SCAN+rVV10", "starting_structure": "a calculated one from the Alexandria database"}, "ground_state": {"method": "r²SCAN+rVV10", "program": "dft", "energy_above_hull_meV_per_atom": 77, "magnetic_order": "none"}, "run_times": {"this_property": ["r²SCAN+rVV10 single point with band energies, 5 runs (14 atoms, 24 k-points): from 9 s (bands at 42 k-points) to 26 s (bands at 320 k-points) on 16 vCPUs (Intel Xeon), summing to 1.7 min.", "r²SCAN+rVV10 single point with band energies, 2 runs (14 atoms, 24 k-points): 12 s (bands at 5 k-points) and 17 s (bands at 1 k-point) on 4 vCPUs (Intel Xeon).", "BoltzTraP2, band interpolation and Boltzmann transport (14 atoms, 5 bands, 506 irreducible k-points): 14 s on 4 vCPUs (AMD EPYC).", "Together these used 30 vCPU-minutes."]}}